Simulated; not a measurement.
{"molecule": "Rh(chd)", "what": "How (1,3-cyclohexadiene)rhodium ionises, takes up an electron and breaks into ions, in the gas", "formula": "C6H8Rh", "ligands": {"chd": "1,3-cyclohexadiene"}, "about": "Each species is calculated as one molecule in vacuum, in its lowest form found. Molecules are chosen to fill series, and some have never been made.", "series": ["The ions of M(chd), in the gas", "The ions of RhL (L neutral), in the gas", "Ions by the loss of chd from M(chd), in the gas", "Ions by the loss of L from RhL (L neutral), in the gas"], "method": {"program": "PySCF 2.15.1, with density fitting. Our own code converges most of its orbitals, by direct minimisation, moves the atoms, and does some of its sums in a faster order.", "structures": "Relaxed in ωB97X-D3(BJ) and def2-TZVP (def2-SVP on C and H past 12 atoms), with core potentials beyond Kr, and with diffuse s and p functions for an anion. Differences of its forces gave the harmonic vibrations. Hirshfeld's charges and spins rest on spherical, spin-restricted Hartree–Fock atoms in their ground configurations, with fractional fillings.", "search": "A neutral's shapes, conformers and spins were searched with the learned potential OrbMol-v2, and then with DFT. Each ion was relaxed in its likely spins, first in def2-SVP, from the neutral's structure, from forms that the potential proposed and, with up to 8 atoms, from stretched and bent ones. It's the lowest form that any start reached, even if its bonds changed. Other isomers weren't searched for, and may lie lower. For Rh(chd)⁻, a low form with other bonds that the search had passed over was then tried in ωB97M-V. Whatever its spin, such a further form is given only if, with the shared terms, it's over 0.05 eV below the first in ωB97M-V, and below it in another functional too.", "energies": "Differences of single points on those structures, with all electrons and scalar relativity (X2C), in x2c-TZVPPall with diffuse s, p and d functions (on H, x2c-TZVPall with a diffuse s). Each electronic state is the lowest found in ωB97X-D3(BJ), and the other methods start from it. Open shells are unrestricted, and so is a singlet where that was found to lower it. The main method is ωB97M-V, whose VV10 term is added after convergence, and B2GP-PLYP is a double hybrid. Each species has the spin that is lowest in ωB97M-V, unless all three other functionals put another lower. PBE0, and r²SCAN more so, tend to spread a hole or an extra electron too widely, which makes such ions too stable. An anion counts only if it holds its electron, in ωB97M-V and at its own structure, since the energy of one that doesn't depends on the basis.", "CCSD(T)": "On BHandHLYP's determinant of the same state, in x2c-QZVPPall with diffuse s to f functions (on H, x2c-TZVPPall with diffuse s and p). The empty orbitals are cut to the natural ones with fillings over about 10⁻⁴, and MP2 adds the rest. The valence is correlated, with the outer core of groups 1 to 12 and the filled d shell of groups 13 and 14. It isn't extrapolated to a complete basis.", "shared_terms": "Every method's value includes the same spin–orbit shift, from two-component X2C with Boettger's screening, in a split-valence basis, with 30% exact and 70% non-collinear Slater exchange, whose spin part is scaled where a transition metal's spin would otherwise change. In tests that scaling itself lowered a state by up to 0.14 eV (2% of an ionisation energy), and which states had it isn't recorded. The shift can also miss much of a degenerate level's lowering, which matters most in small radicals of heavy metals. Adiabatic values and thresholds are for 0 K, with the same unscaled zero-point energies. Vertical ones have none. An affinity is positive where the anion lies below the neutral.", "neutrals_whose_search_was_refined_in_PBE0-D3(BJ)_in_dft": ["Rh(chd)", "chd"]}, "checks_against_measurements": ["On 24 measured vertical ionisation energies of transition metals' compounds (d⁰ and d¹⁰ halides and oxides, metallocenes and two carbonyls), ωB97M-V is off by a mean of 0.22 eV (2.3%), which passes the limit of 5% that was set beforehand, as do its trends. It had no case like this one, so this counts as unchecked.", "On 23 measured adiabatic ionisation energies of transition metals' compounds (small oxides, carbonyls, Cp compounds and three monofluorides), ωB97M-V is off by a mean of 0.22 eV (2.9%), which passes the limit of 5% that was set beforehand, as do its trends. It had no case like this one, so this counts as unchecked.", "On 36 measured adiabatic electron affinities of transition metals' compounds (mostly oxides and carbonyls, with only two halides), ωB97M-V is off by a mean of 0.20 eV (9.8%), which passes the limit of 12% that was set beforehand, as do its trends. It had no case like this one, so this counts as unchecked.", "On 14 measured vertical detachment energies (two thirds of them of metal halides' closed-shell anions), ωB97M-V is off by a mean of 0.13 eV (2.7%), but that is too few to judge. It gave no value for 1 more. Its mean signed error is -2.0%, and its largest is 0.22 eV. Its differences between related molecules are 17% off, and 5 of the 5 that are clearly not zero have the right sign. The other methods' mean errors are PBE0-D3(BJ) 11.1% on 14, r²SCAN-D4 15.0% on 14, B2GP-PLYP-D3(BJ) 5.4% on 14, CCSD(T) 1.2% on 14.", "On 16 measured thresholds of dissociative ionisation (of halomethanes, three hydrides and three carbonyls), ωB97M-V is off by a mean of 0.25 eV (2.1%), which passes the limit of 3% that was set beforehand, as do its trends. It had no case like this one, so this counts as unchecked.", "Vertical affinities and the other thresholds have no check of their own."], "check_of_the_search": "120 of these molecules, of up to 25 atoms, were drawn at random and calculated again from other starts, with twice the search. Of 63 main-group ones, 59 kept their ionisation energies and adiabatic affinity within 0.05 eV (about 0.5% of an ionisation energy), and in 1 a value changed by over 0.2 eV or only one search found the ion. Of 57 with a transition metal, 54 kept their ionisation energies and adiabatic affinity within 0.05 eV (about 0.5% of an ionisation energy), and in none a value changed by over 0.2 eV or only one search found the ion.", "check_in_a_second_code": "Psi4 1.11 repeated ωB97M-V's single points for 56 small molecules drawn at random, from its own first guess and with no search for the electronic state. Of 99 adiabatic ionisation energies and affinities, 88 agree within 0.02 eV (about 0.2% of an ionisation energy, or 1% of an affinity), and 9 differ by over 0.1 eV. In 8 of those Psi4's total energies are the higher, as they would be if it stopped in a higher state. The median difference is 0.3 meV. ", "doubts": ["One determinant may give only part of the spin–orbit lowering of the free Rh, so thresholds that produce it may be too high.", "One determinant may give only part of the spin–orbit lowering of the free Rh⁺, so thresholds that produce it may be too high.", "One determinant may give only part of the spin–orbit lowering of the free Rh⁻, so thresholds that produce it may be too high.", "Some of these results are doubtful; see the notes after them."], "ionisation": {"vertical_ionisation_energy": {"eV": {"ωB97M-V": 5.93, "PBE0-D3(BJ)": 5.93, "r²SCAN-D4": 5.89, "B2GP-PLYP-D3(BJ)": 5.83, "CCSD(T)": 5.87}, "agreement": "They agree on its sign, and span 0.10 eV (2% of ωB97M-V's).", "of_which_eV": {"spin–orbit": 0.0}}, "adiabatic_ionisation_energy": {"eV": {"ωB97M-V": 5.81, "PBE0-D3(BJ)": 5.76, "r²SCAN-D4": 5.73, "B2GP-PLYP-D3(BJ)": 5.59, "CCSD(T)": 5.72}, "agreement": "They agree on its sign, and span 0.22 eV (4% of ωB97M-V's).", "of_which_eV": {"zero-point": 0.06, "spin–orbit": 0.0}}, "the_ion's_relaxation_from_the_neutral's_structure_in_ωB97M-V_eV": -0.18, "the_orbital_that_is_emptied_in_ωB97M-V": {"percent_on": {"Rh 4d": 53, "C 2p": 39, "beyond the free atoms' filled and partly filled shells": 4}, "rms_radius_Å": 1.8, "without_that_electron_it_is_a": "singlet"}}, "attachment": {"vertical_electron_affinity": {"eV": {"ωB97M-V": 0.22, "PBE0-D3(BJ)": 0.4, "r²SCAN-D4": 0.54, "B2GP-PLYP-D3(BJ)": 0.28, "CCSD(T)": 0.49}, "agreement": "They agree on its sign, and span 0.32 eV (145% of ωB97M-V's).", "of_which_eV": {"spin–orbit": 0.0}}, "adiabatic_electron_affinity": {"eV": {"ωB97M-V": 0.29, "PBE0-D3(BJ)": 0.46, "r²SCAN-D4": 0.62, "B2GP-PLYP-D3(BJ)": 0.34, "CCSD(T)": 0.57}, "agreement": "They agree on its sign, and span 0.33 eV (114% of ωB97M-V's).", "of_which_eV": {"zero-point": 0.05, "spin–orbit": 0.0}}, "anion's_vertical_detachment_energy": {"eV": {"ωB97M-V": 0.3, "PBE0-D3(BJ)": 0.47, "r²SCAN-D4": 0.62, "B2GP-PLYP-D3(BJ)": 0.36, "CCSD(T)": 0.56}, "agreement": "They agree on its sign, and span 0.32 eV (107% of ωB97M-V's).", "of_which_eV": {"spin–orbit": 0.0}}, "the_ion's_relaxation_from_the_neutral's_structure_in_ωB97M-V_eV": -0.02, "the_extra_electron's_orbital_in_the_relaxed_anion_in_ωB97M-V": {"percent_on": {"Rh 5s": 65, "C 2p": 10, "Rh 4d": 8, "beyond the free atoms' filled and partly filled shells": 13}, "rms_radius_Å": 2.7, "without_that_electron_it_is_a": "doublet"}}, "breaking": {"a_threshold_is": "The least energy that an electron has to bring, for two parts at rest in their lowest forms. An ion can appear later than that, since no barrier or rate of breaking is calculated, and attachment happens only at the molecule's resonances, which aren't calculated either. A negative threshold means that the step gives out energy. To break a bond into neutrals or an ion pair, an electron usually has to excite the molecule first, which can take several eV more than the energy given. Only the breaks that are listed were calculated, and another, such as one within a ligand or the loss of H2 or HX, may need less.", "breaks": [{"parts": [{"species": "Rh", "name": "rhodium atom", "spins": {"Rh": "quartet", "Rh⁺": "triplet", "Rh⁻": "triplet"}, "in_ωB97M-V_eV": {"adiabatic ionisation energy": 7.11, "adiabatic electron affinity": 1.0}}, {"species": "chd", "name": "1,3-cyclohexadiene", "spins": {"chd": "singlet", "chd⁺": "doublet"}, "in_ωB97M-V_eV": {"adiabatic ionisation energy": 7.93}, "notes": ["No form of chd⁻ was found that holds its electron and lies less than 1 eV above chd, in ωB97X-D3(BJ) and without zero-point energy."]}], "thresholds": [{"bond dissociation energy at 0 K": "Rh(chd) → Rh + chd", "eV": {"ωB97M-V": 1.99, "PBE0-D3(BJ)": 1.96, "r²SCAN-D4": 2.19, "B2GP-PLYP-D3(BJ)": 2.15, "CCSD(T)": 2.13}, "agreement": "They agree on its sign, and span 0.23 eV (12% of ωB97M-V's).", "of_which_eV": {"zero-point": -0.02, "spin–orbit": -0.06}}, {"dissociative ionisation": "e⁻ + Rh(chd) → Rh⁺ + chd + 2 e⁻", "eV": {"ωB97M-V": 9.1, "PBE0-D3(BJ)": 9.48, "r²SCAN-D4": 9.9, "B2GP-PLYP-D3(BJ)": 9.55, "CCSD(T)": 9.56}, "agreement": "They agree on its sign, and span 0.80 eV (9% of ωB97M-V's).", "of_which_eV": {"zero-point": -0.02, "spin–orbit": -0.07}, "dissociation_energy_of_Rh(chd)⁺_into_these_in_ωB97M-V_eV": 3.29}, {"dissociative ionisation": "e⁻ + Rh(chd) → Rh + chd⁺ + 2 e⁻", "eV": {"ωB97M-V": 9.92, "PBE0-D3(BJ)": 9.76, "r²SCAN-D4": 9.91, "B2GP-PLYP-D3(BJ)": 10.16, "CCSD(T)": 10.36}, "agreement": "They agree on its sign, and span 0.60 eV (6% of ωB97M-V's).", "of_which_eV": {"zero-point": -0.05, "spin–orbit": -0.06}, "dissociation_energy_of_Rh(chd)⁺_into_these_in_ωB97M-V_eV": 4.11}, {"dissociative attachment": "e⁻ + Rh(chd) → Rh⁻ + chd", "eV": {"ωB97M-V": 0.99, "PBE0-D3(BJ)": 1.04, "r²SCAN-D4": 1.18, "B2GP-PLYP-D3(BJ)": 1.18, "CCSD(T)": 0.99}, "agreement": "They agree on its sign, and span 0.19 eV (19% of ωB97M-V's).", "of_which_eV": {"zero-point": -0.02, "spin–orbit": -0.07}, "dissociation_energy_of_Rh(chd)⁻_into_these_in_ωB97M-V_eV": 1.28}, {"ion pair": "e⁻ + Rh(chd) → Rh⁻ + chd⁺ + e⁻", "eV": {"ωB97M-V": 8.92, "PBE0-D3(BJ)": 8.84, "r²SCAN-D4": 8.9, "B2GP-PLYP-D3(BJ)": 9.19, "CCSD(T)": 9.22}, "agreement": "They agree on its sign, and span 0.38 eV (4% of ωB97M-V's).", "of_which_eV": {"zero-point": -0.05, "spin–orbit": -0.07}}]}], "notes": ["In ωB97M-V the lowest dissociative ionisation here is e⁻ + Rh(chd) → Rh⁺ + chd + 2 e⁻, at 9.10 eV. It's the lowest in the other methods too."]}, "structures": [{"species": "Rh(chd)", "spin": "doublet", "⟨S²⟩_in_ωB97M-V": 0.76, "in_ωB97X-D3(BJ)": {"parts": [{"part": "Rh", "count": 1, "Hirshfeld_charge_e": 0.19, "Hirshfeld_spin": 0.85}, {"part": "chd", "count": 1, "distances_Å": {"Rh–C": [2.089, 2.097, 2.207, 2.209]}, "Hirshfeld_charge_e": -0.19, "Hirshfeld_spin": 0.15}], "zero_point_energy_eV": 3.382, "atoms_Å": "Rh 0.000 0.000 0.000; C 2.690 0.026 -1.185; C 1.989 1.272 -1.783; C 0.881 1.815 -0.894; C 0.986 1.770 0.508; C 1.680 0.628 1.086; C 2.173 -0.342 0.196; H 3.780 0.197 -1.127; H 2.562 -0.843 -1.852; H 2.730 2.074 -1.955; H 1.570 1.036 -2.774; H 0.267 2.610 -1.331; H 0.476 2.490 1.156; H 1.692 0.482 2.170; H 2.585 -1.261 0.628"}}, {"species": "Rh(chd)⁺", "spin": "singlet", "spins_relaxed": ["singlet", "triplet"], "starts_relaxed": {"by the learned potential": 22, "by DFT": 3}, "in_ωB97X-D3(BJ)": {"parts": [{"part": "Rh", "count": 1, "Hirshfeld_charge_e": 0.55}, {"part": "chd", "count": 1, "distances_Å": {"Rh–C": [2.076, 2.076, 2.083, 2.083]}, "Hirshfeld_charge_e": 0.45}], "zero_point_energy_eV": 3.442, "atoms_Å": "Rh 0.000 0.000 0.000; C 2.660 0.005 -1.187; C 1.944 1.226 -1.790; C 0.831 1.696 -0.879; C 0.984 1.746 0.541; C 1.650 0.613 1.102; C 2.045 -0.371 0.144; H 3.736 0.187 -1.028; H 2.597 -0.861 -1.862; H 2.631 2.073 -1.957; H 1.518 0.985 -2.775; H 0.108 2.397 -1.317; H 0.486 2.486 1.175; H 1.683 0.449 2.183; H 2.314 -1.358 0.541"}}, {"species": "Rh(chd)⁻", "spin": "triplet", "⟨S²⟩_in_ωB97M-V": 2.02, "spins_relaxed": ["singlet", "triplet"], "electronic_energies_of_other_low_spins_over_this_one_eV": {"singlet": {"ωB97M-V": 0.15, "PBE0-D3(BJ)": 0.19, "r²SCAN-D4": 0.23, "B2GP-PLYP-D3(BJ)": 0.1, "note": "This is a mixture of spins (⟨S²⟩ is 1.00 in ωB97M-V), so the pure singlet's gap may differ much. It's probably about twice as large."}}, "starts_relaxed": {"by the learned potential": 28, "by DFT": 6}, "in_ωB97X-D3(BJ)": {"parts": [{"part": "Rh", "count": 1, "Hirshfeld_charge_e": -0.34, "Hirshfeld_spin": 1.75}, {"part": "chd", "count": 1, "distances_Å": {"Rh–C": [2.13, 2.131, 2.172, 2.175]}, "Hirshfeld_charge_e": -0.66, "Hirshfeld_spin": 0.25}], "zero_point_energy_eV": 3.336, "atoms_Å": "Rh 0.000 0.000 0.000; C 2.718 0.063 -1.127; C 1.993 1.288 -1.743; C 0.867 1.802 -0.856; C 1.008 1.793 0.558; C 1.682 0.655 1.130; C 2.134 -0.340 0.221; H 3.800 0.285 -1.017; H 2.649 -0.800 -1.810; H 2.726 2.100 -1.930; H 1.571 1.022 -2.727; H 0.254 2.600 -1.295; H 0.503 2.521 1.202; H 1.699 0.507 2.216; H 2.541 -1.264 0.648"}}], "notes_on_the_results": {"doubts": ["ωB97M-V is 0.46 eV from CCSD(T) for e⁻ + Rh(chd) → Rh⁺ + chd + 2 e⁻ (and over 0.35 eV for 1 more threshold), so the main value is unsure.", "CCSD(T) is unsure, since its triples move it by 0.80 eV for e⁻ + Rh(chd) → Rh⁺ + chd + 2 e⁻ (and over 0.6 eV for 2 more thresholds).", "In the reference determinant of B2GP-PLYP-D3(BJ), Rh(chd)⁻ is a mixture of spins (⟨S²⟩ is 2.18, against 2.00 for a pure triplet), which makes B2GP-PLYP-D3(BJ) less sure.", "The doublet of Rh lies too close to its quartet to be sure of its spin.", "In the reference determinant of B2GP-PLYP-D3(BJ), Rh(chd)⁻ at the neutral's structure is a mixture of spins (⟨S²⟩ is 2.16, against 2.00 for a pure triplet), which makes B2GP-PLYP-D3(BJ) less sure."]}, "run_times": ["ωB97X-D3(BJ) relaxations of a neutral species, with its vibrations, and its single points in four functionals and with spin–orbit coupling, and its ions at that structure, its Hartree–Fock orbitals and its dipole in small fields, in PySCF (15 atoms): 1,448 s on 8 vCPUs (AMD EPYC).", "CCSD(T) in a quadruple-zeta basis, in PySCF, 6 runs (15 atoms): 713 to 7,924 s each on 32 vCPUs (AMD EPYC).", "search over the ions' shapes, conformers and spins, with the learned potential OrbMol-v2, 2 runs (14 to 15 atoms): 49 to 75 s each on 4 vCPUs (AMD EPYC).", "ωB97X-D3(BJ) relaxations of a cation, with its vibrations, and its single points in four functionals and with spin–orbit coupling, in PySCF (15 atoms): 698 s on 8 vCPUs (AMD EPYC).", "ωB97X-D3(BJ) relaxations of an anion, with its vibrations, and its single points in four functionals and with spin–orbit coupling, in PySCF (15 atoms): 1,408 s on 8 vCPUs (Intel Xeon).", "ωB97X-D3(BJ) relaxations of an anion, with a single point in ωB97M-V, in PySCF (15 atoms): 119 s on 4 vCPUs (AMD EPYC).", "ωB97X-D3(BJ) relaxations of a neutral species, with its vibrations, and its single points in four functionals and with spin–orbit coupling, and its ions at that structure, its Hartree–Fock orbitals and its dipole in small fields, in PySCF, 2 runs (1 to 14 atoms): 111 to 356 s each on 4 vCPUs (AMD EPYC).", "CCSD(T) in a quadruple-zeta basis, in PySCF, 3 runs (1 atoms): 29 to 63 s each on 4 vCPUs (AMD EPYC).", "ωB97X-D3(BJ) relaxations of a cation, with its vibrations, and its single points in four functionals and with spin–orbit coupling, in PySCF, 2 runs (1 to 14 atoms): 38 to 268 s each on 4 vCPUs (AMD EPYC).", "ωB97X-D3(BJ) relaxations of an anion, with its vibrations, and its single points in four functionals and with spin–orbit coupling, in PySCF (1 atoms): 69 s on 4 vCPUs (AMD EPYC).", "CCSD(T) in a quadruple-zeta basis, in PySCF, 3 runs (14 atoms): 277 to 744 s each on 8 vCPUs (AMD EPYC, Intel Xeon).", "ωB97X-D3(BJ) relaxations of an anion, in PySCF (14 atoms): 157 s on 4 vCPUs (AMD EPYC)."]}